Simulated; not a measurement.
{"formula": "MgPt3Zn2", "space_group": "Cmmm", "property": "relaxed structure and formation energy", "method": {"name": "r²SCAN", "program": "our DFT code", "known_error": "On alloys and other crystals with few anions or none in our tests, it missed measured formation enthalpies by 0.05 eV per atom and volumes by 1.5% on average. Its competing phases and elements may have used any of our builds. Put on one zero, their energies agreed within 0.13 meV per atom in nine of ten, but about one magnetic run in fifty ended in another state."}, "notes": ["A learned potential took the relaxation's first steps, and DFT finished it. No distortion of lower symmetry was looked for, except any that an order of spins or orbitals brings, so the crystal may be unstable against one.", "The values with spin–orbit coupling rest on a further run, with no atom moved. All the others leave it out. In our tests on six compounds, our DFT code and VASP differed by 0.01 eV per atom on average in the coupling's effect on the formation energy.", "The hull is built from a list of measured and predicted phases of these elements, in the same method. Most of those were relaxed by a learned potential and then loosely by DFT, which in a few left the potential's cell as it was.", "In our tests the cohesive energies of 22 transition metals missed by 0.4 eV per atom on average, and a compound carries its elements' errors in proportion.", "The states at the Fermi level are averaged over about 0.1 eV.", "A label such as Pt1 counts that element's sites, in the structure's order.", "The formation energy is relative to hcp Mg, fcc Pt and hcp Zn.", "Our list of phases has no other structure of this formula, so none was compared."], "values": {"formation_energy_eV_per_atom": -0.731, "energy_above_hull_meV_per_atom": 2, "cohesive_energy_eV_per_atom": 4.35, "band_gap_eV": 0.0, "states_at_fermi_level_per_eV_per_atom": 0.22, "unenhanced_sommerfeld_coefficient_mJ_per_K2_per_mol_of_atoms": 0.51, "density_g_per_cm3": 14.08, "volume_Å3_per_atom": 14.56, "magnetic_order": "none", "formation_energy_with_spin_orbit_eV_per_atom": -0.695, "band_gap_with_spin_orbit_eV": 0.0, "states_at_fermi_level_with_spin_orbit_per_eV_per_atom": 0.22, "dimensions_of_bonding": 3, "is_polar": false, "nearest_neighbours_Å": {"Pt–Zn": 2.64, "Mg–Pt": 2.7}, "neighbours": {"Mg": "8 Pt (2 at 2.70, 4 at 2.72 and 2 at 2.76 Å), 2 Zn at 2.86 Å and 2 Mg at 2.93 Å [cuboctahedron]", "Pt1": "6 Zn (2 at 2.65, 2 at 2.66 and 2 at 2.73 Å), 2 Mg at 2.70 Å and 4 Pt at 2.87 Å [cuboctahedron]", "Pt2": "5 Zn (1 at 2.64, 3 at 2.65 and 1 at 2.71 Å), 3 Mg (2 at 2.72 and 1 at 2.76 Å) and 4 Pt (2 at 2.87 and 2 at 2.90 Å) [cuboctahedron]", "Zn1": "8 Pt (4 at 2.71 and 4 at 2.73 Å) and 4 Mg at 2.86 Å [cuboctahedron]", "Zn2": "8 Pt (4 at 2.64 and 4 at 2.65 Å) and 4 Zn at 2.90 Å [cuboctahedron]", "Zn3": "8 Pt (6 at 2.65 and 2 at 2.66 Å) and 4 Zn (2 at 2.86 and 2 at 2.90 Å) [cuboctahedron]"}, "lowest_mixture_of_other_formulas": [{"formula": "MgPt4Zn3", "space_group": "I4/mmm", "share_of_atoms": 0.667, "formation_energy_eV_per_atom": -0.71, "structure_is_from": "Alexandria"}, {"formula": "MgPt2Zn", "space_group": "I4/mmm", "share_of_atoms": 0.333, "formation_energy_eV_per_atom": -0.78, "structure_is_from": "OQMD"}], "energy_above_that_mixture_meV_per_atom": 2}, "structure": {"cell": {"a": 4.077, "b": 12.229, "c": 7.007}, "sites": [["Mg", "4i", 0, 0.1639, 0], ["Pt", "4k", 0, 0, 0.2591], ["Pt", "8n", 0, 0.3343, 0.2577], ["Zn", "2b", 0.5, 0, 0], ["Zn", "2c", 0.5, 0, 0.5], ["Zn", "4j", 0, 0.1681, 0.5]], "relaxed_in": "r²SCAN", "before_relaxation": {"source": "a calculated one from the Alexandria database", "space_group": "Cmmm", "cell": {"a": 4.1, "b": 12.35, "c": 7.103}, "sites": [["Mg", "4i", 0, 0.164, 0], ["Pt", "4k", 0, 0, 0.2582], ["Pt", "8n", 0, 0.3342, 0.2563], ["Zn", "2b", 0.5, 0, 0], ["Zn", "2c", 0.5, 0, 0.5], ["Zn", "4j", 0, 0.1681, 0.5]]}}, "notes_on_the_results": {"notes": ["The relaxed crystal is itself among the listed phases, one from Alexandria.", "No lower state came from starting with parallel spins."]}, "run_times": {"relaxation_and_ground_state": ["The learned potential PET-MAD, first guess at the structure, which DFT may not use (12 atoms): 15 s on 4 vCPUs (Intel Xeon).", "Our DFT code, r²SCAN single point, 5 runs (12 atoms): from 18 s (192 k-points, light settings) to 32 s (480 k-points) on 4 vCPUs (Intel Xeon), summing to 1.9 min.", "Our DFT code, r²SCAN relaxation, 2 runs (12 atoms): 8 s (216 k-points, 5 steps) and 23 s (480 k-points, 6 steps) on 16 vCPUs (AMD EPYC).", "Our DFT code, r²SCAN single point with band energies (12 atoms, 240 k-points, bands at 204 k-points): 25 s on 16 vCPUs (Intel Xeon).", "Our DFT code, r²SCAN single point with density of states (12 atoms, 96 k-points, 768-point k-mesh for the density of states): 8 s on 16 vCPUs (AMD EPYC).", "Our DFT code, r²SCAN+SOC single point with density of states (12 atoms, 96 k-points, 768-point k-mesh for the density of states): 37 s on 16 vCPUs (AMD EPYC).", "Together these used 36 vCPU-minutes."]}}